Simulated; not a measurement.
{"material": "Ba₀.₅Pb₀.₅Zr₀.₇₅Ti₀.₂₅O₃/LaAl₀.₅Lu₀.₅O₃ on CaZrO₃(001)", "family": "junctions of perovskite oxides", "design": {"substrate": "CaZrO3", "face": "001", "first": "Ba0.5Pb0.5Zr0.75Ti0.25O3", "second": "LaAl0.5Lu0.5O3"}, "junction": "Ba₀.₅Pb₀.₅Zr₀.₇₅Ti₀.₂₅O₃/LaAl₀.₅Lu₀.₅O₃ on CaZrO₃(001)", "structure": "perovskite", "substrate": "CaZrO₃", "face": "(001)", "method": {"program": "dft", "version": "0.2.0 for most permittivities and relaxations of superlattices", "settings": "PAW at 520 eV. Each layer is relaxed in r²SCAN as a strained bulk crystal. Its band edges are those of a dielectric-dependent hybrid, which is PBE0 with its share of exact exchange set once to the inverse of the layer's electronic permittivity in r²SCAN. r²SCAN adds the shifts from a finer k-mesh and from spin–orbit coupling. The potentials at the atoms of an r²SCAN superlattice line up the two layers, whose middles are held while the interfaces relax, and the barriers are the mean of its two interfaces'."}, "check_against_measurements": {"summary": "The barrier for holes was compared with five measured junctions (Schafranek et al., 2011; Treske et al., 2015; Baniecki et al., 2017; Kim et al., 2019; Hoffmann et al., 2026), which are too few for a verdict. Two of the five are photoemission values that their authors think 0.3 and 0.4 eV too small, and two more junctions were left out since laboratories disagree. Its mean error was 0.58 eV in a value, more than the measured values' mean size of 0.34 eV, and 0.43 eV in a change between two junctions, which beats predicting no change (0.73 eV) only through one of the five. Two barriers calculated as 1.1 eV were measured as 0.16 and 0.30 eV, and one calculated as −0.54 eV as 0.15 eV. HSE06, which hadn't been chosen beforehand, did better on the same five, with 0.37 eV in a value and 0.16 eV in a change. The barrier for electrons did worse than predicting no change, with a mean error of 1.2 eV on six junctions, whose values were derived from valence offsets and gaps, or from tunnelling fits that their authors call underestimates (Kim et al., 2017 and 2019; Cho et al., 2021). Alloys and the gaps are unchecked.", "properties": {"barrier for holes": {"bar": "missed, with too few cases, an error in a change of 0.43 eV, against a bar of 0.35 and 0.73 for predicting no change, and an error in a value of 0.58 eV, against a bar of 0.17", "least_change_taken_as_resolved": "0.75 eV"}}, "failed": {"barrier for electrons": "an error in a change of 0.83 eV, against a bar of 0.13 and 0.27 for predicting no change"}}, "warnings": "An alloy is one small ordered cell, the interfaces are undoped, and the atoms don't vibrate. Whether a layer could be grown, or would relax its strain, separate or take another structure, is untested. Each bulk layer keeps a centre of inversion, so a ferroelectric is calculated unpolarised. The superlattice's free planes can polarise. In five junctions with a titanate, barring their moves in the plane changed the r²SCAN line-up by up to 0.05 eV. Relaxed in the DFT code's r²SCAN, eleven alloys' lattice constants lay from 0.1% below to 0.8% above the interpolated ones, so an alloy's strains can be out by that much. Two B cations in equal amounts are in rock-salt order, whose gap may be far from a random alloy's. The layers share an AO plane at one interface and a BO₂ plane at the other, and the barriers are the mean of the two. Those planes leave no charge even where the cations' valences differ, so any electron gas is left out.", "definitions": "The barrier for electrons is the second layer's conduction edge less the first's, and that for holes is the first's valence edge less the second's. Of the four methods, the last is the result, and the only one that the check against measurements speaks of. The substrate only sets the lattice in the plane. Strain is positive under tension, against a lattice that in an alloy is interpolated linearly between calculated ones.", "barriers_from_the_first_layer_into_the_second_eV": {"r²SCAN": {"electrons": 2.211, "holes": -0.042}, "HSE06": {"electrons": 2.272, "holes": 0.38}, "dielectric-dependent hybrid": {"electrons": 2.443, "holes": 0.574}, "that hybrid with spin–orbit coupling": {"electrons": 2.454, "holes": 0.464}}, "calculated_alignment": "straddling (type I)", "layers": [{"material": "Ba₀.₅Pb₀.₅Zr₀.₇₅Ti₀.₂₅O₃", "is_an_ordered_model_of_an_alloy": true, "strains_along_the_cell_vectors_in_the_plane_percent": [-2.63, -2.63], "principal_strains_in_the_plane_percent": [-2.63, -2.63], "strain_along_the_growth_percent": 2.65, "mean_bonds_A": {"Zr–O": 2.088, "Ti–O": 1.98}, "mean_B_O_B_angles_degrees": {"in the plane": 164.7, "across the plane": 171.9}, "electronic_permittivity_r2scan": 5.51, "share_of_exact_exchange": 0.181, "orbitals_of_the_edges_r2scan": {"valence": {"O 2p": 0.773, "Pb 6s": 0.218, "Pb 6p": 0.005}, "conduction": {"O 2p": 0.011, "Zr 4d": 0.284, "Ti 3d": 0.689, "Pb 6p": 0.012}}, "gap_eV": {"r²SCAN": 2.566, "HSE06": 3.384, "dielectric-dependent hybrid": 3.556, "that hybrid with spin–orbit coupling": 3.537}, "structure_before_relaxing_A": {"symbols": ["O", "O", "O", "O", "O", "O", "O", "O", "O", "O", "O", "O", "Zr", "Zr", "Zr", "Ti", "Ba", "Pb", "Ba", "Pb"], "cell": [[5.671, 0.0, 0.0], [0.0, 5.671, 0.0], [0.0, 0.0, 8.368611]], "positions": [[1.275975, 1.559525, -0.209225], [4.111475, 1.275975, 0.209225], [1.559525, 4.395025, -0.209225], [4.395025, 4.111475, 0.209225], [0.283537, 0.0, 2.092153], [2.551963, 2.8355, 2.092153], [1.275975, 1.559525, 4.39353], [4.111475, 1.275975, 3.97508], [1.559525, 4.395025, 4.39353], [4.395025, 4.111475, 3.97508], [-0.283537, 0.0, 6.276458], [3.119037, 2.8355, 6.276458], [0.0, 0.0, 0.0], [2.8355, 2.8355, 0.0], [0.0, 0.0, 4.184305], [2.8355, 2.8355, 4.184305], [2.8355, 0.0, 2.092153], [0.0, 2.8355, 2.092153], [2.8355, 0.0, 6.276458], [0.0, 2.8355, 6.276458]]}, "structure_after_relaxing_A": {"symbols": ["O", "O", "O", "O", "O", "O", "O", "O", "O", "O", "O", "O", "Zr", "Zr", "Zr", "Ti", "Ba", "Pb", "Ba", "Pb"], "cell": [[5.671, 0.0, 0.0], [0.0, 5.671, 0.0], [-0.009276, -0.023744, 8.453924]], "positions": [[1.078696, 1.726315, 8.356768], [3.936155, 1.103364, 0.002479], [1.725568, 4.543891, 8.451444], [4.583028, 3.92094, 0.097156], [0.061959, 0.119094, 2.120769], [2.681563, 2.781669, 2.169656], [1.510793, 1.403857, 4.303516], [4.242394, 1.49594, 4.215506], [1.41933, 4.151316, 4.238417], [4.150931, 4.243399, 4.150408], [5.599765, -0.142838, 6.333154], [2.980161, 2.865587, 6.284267], [0.0, -0.0, 0.0], [2.8355, 2.8355, 0.0], [-0.004638, -0.011872, 4.226962], [2.830862, 2.823628, 4.226962], [2.859921, -0.025781, 2.194015], [0.140894, 2.748549, 2.153], [2.801803, 0.002037, 6.259909], [-0.150171, 2.898707, 6.300924]]}}, {"material": "LaAl₀.₅Lu₀.₅O₃", "is_an_ordered_model_of_an_alloy": true, "strains_along_the_cell_vectors_in_the_plane_percent": [0.57, 0.57], "principal_strains_in_the_plane_percent": [0.57, 0.57], "strain_along_the_growth_percent": 0.01, "mean_bonds_A": {"Al–O": 1.937, "Lu–O": 2.183}, "warning": "The spin–orbit shift of a valence edge with Lu 4f in it is r²SCAN's, and is too large. In LaLuO₃ the DFT code gives 0.21 eV in r²SCAN, and 0.04 eV in the hybrid itself.", "mean_B_O_B_angles_degrees": {"in the plane": 153.2, "across the plane": 151.0}, "electronic_permittivity_r2scan": 4.41, "share_of_exact_exchange": 0.227, "orbitals_of_the_edges_r2scan": {"valence": {"O 2p": 0.806, "Lu 4f": 0.157, "La 5p": 0.017, "La 5d": 0.013, "La 4f": 0.005}, "conduction": {"O 2s": 0.016, "O 2p": 0.06, "Lu 5d": 0.098, "La 5d": 0.333, "La 4f": 0.49}}, "gap_eV": {"r²SCAN": 4.735, "HSE06": 6.037, "dielectric-dependent hybrid": 6.573, "that hybrid with spin–orbit coupling": 6.455}, "structure_before_relaxing_A": {"symbols": ["O", "O", "O", "O", "O", "O", "O", "O", "O", "O", "O", "O", "Al", "Lu", "Lu", "Al", "La", "La", "La", "La"], "cell": [[5.671, 0.0, 0.0], [0.0, 5.671, 0.0], [0.0, 0.0, 7.946972]], "positions": [[1.275975, 1.559525, -0.198693], [4.111475, 1.275975, 0.198693], [1.559525, 4.395025, -0.198693], [4.395025, 4.111475, 0.198693], [0.283523, 0.0, 1.986743], [2.551977, 2.8355, 1.986743], [1.275975, 1.559525, 4.172179], [4.111475, 1.275975, 3.774793], [1.559525, 4.395025, 4.172179], [4.395025, 4.111475, 3.774793], [-0.283523, 0.0, 5.960229], [3.119023, 2.8355, 5.960229], [0.0, 0.0, 0.0], [2.8355, 2.8355, 0.0], [0.0, 0.0, 3.973486], [2.8355, 2.8355, 3.973486], [2.8355, 0.0, 1.986743], [0.0, 2.8355, 1.986743], [2.8355, 0.0, 5.960229], [0.0, 2.8355, 5.960229]]}, "structure_after_relaxing_A": {"symbols": ["O", "O", "O", "O", "O", "O", "O", "O", "O", "O", "O", "O", "Al", "Lu", "Lu", "Al", "La", "La", "La", "La"], "cell": [[5.671, 0.0, 0.0], [0.0, 5.671, 0.0], [0.067418, 0.0, 7.974539]], "positions": [[1.177632, 1.551796, 7.595478], [4.151586, 1.130883, 0.370596], [1.586831, 4.540117, 7.603943], [4.560785, 4.119204, 0.379061], [0.514575, 0.122376, 1.862952], [2.354634, 2.957876, 2.124318], [1.349795, 1.704617, 4.357866], [3.979424, 1.283704, 3.608209], [1.758994, 4.387296, 4.36633], [4.388622, 3.966383, 3.616673], [5.223843, -0.122376, 6.111587], [3.383783, 2.713124, 5.850221], [0.0, -0.0, -0.0], [2.8355, 2.8355, -0.0], [0.033709, -0.0, 3.98727], [2.869209, 2.8355, 3.98727], [2.902137, -0.188439, 2.006144], [-0.032928, 2.647061, 1.981126], [2.836281, 0.188439, 5.968395], [0.100346, 3.023939, 5.993413]]}}], "superlattice": {"thicknesses_A": {"Ba₀.₅Pb₀.₅Zr₀.₇₅Ti₀.₂₅O₃": 23.2, "LaAl₀.₅Lu₀.₅O₃": 25.9}, "atoms_held": [1, 3, 6, 8, 11, 14, 17, 20, 23, 26, 29, 31, 34, 36, 39, 42, 45, 48, 51, 53, 56, 59, 63, 66, 70, 73, 76, 79, 82, 85, 89, 92, 95, 98, 102, 105, 108, 111, 115, 118], "structure_before_relaxing_A": {"symbols": ["O", "O", "O", "O", "O", "O", "O", "O", "O", "O", "O", "O", "O", "O", "O", "O", "O", "O", "O", "O", "O", "O", "O", "O", "O", "O", "O", "O", "O", "O", "O", "O", "O", "Zr", "Zr", "Zr", "Zr", "Zr", "Zr", "Zr", "Zr", "Ti", "Ti", "Ti", "Ba", "Ba", "Ba", "Pb", "Pb", "Pb", "Ba", "Ba", "Pb", "Pb", "Pb", "O", "O", "O", "O", "O", "O", "O", "O", "O", "O", "O", "O", "O", "O", "O", "O", "O", "O", "O", "O", "O", "O", "O", "O", "O", "O", "O", "O", "O", "O", "O", "O", "O", "O", "O", "O", "O", "O", "O", "Al", "Al", "Al", "Lu", "Lu", "Lu", "Lu", "Lu", "Lu", "Lu", "Al", "Al", "Al", "La", "La", "La", "La", "La", "La", "La", "La", "La", "La", "La", "La", "La"], "cell": [[5.671, 0.0, 0.0], [0.0, 5.671, 0.0], [0.1936, -0.065296, 49.165543]], "positions": [[1.281572, 1.684763, 49.068387], [1.078696, 1.726315, 8.356768], [1.06942, 1.702571, 16.810692], [3.926879, 1.07962, 8.456403], [3.917603, 1.055876, 16.910327], [1.928444, 4.502339, 49.163063], [1.725568, 4.543891, 8.451444], [1.716292, 4.520147, 16.905368], [4.573752, 3.897196, 8.55108], [4.564476, 3.873452, 17.005004], [0.061959, 0.119094, 2.120769], [0.052683, 0.09535, 10.574693], [5.714407, 0.071606, 19.028617], [2.681563, 2.781669, 2.169656], [2.672287, 2.757925, 10.62358], [2.663011, 2.734181, 19.077504], [1.510793, 1.403857, 4.303516], [1.501517, 1.380113, 12.75744], [1.492241, 1.356369, 21.211364], [4.242394, 1.49594, 4.215506], [4.233118, 1.472196, 12.66943], [4.223842, 1.448452, 21.123354], [1.41933, 4.151316, 4.238417], [1.410054, 4.127572, 12.692341], [1.400778, 4.103828, 21.146265], [4.150931, 4.243399, 4.150408], [4.141655, 4.219655, 12.604332], [4.132379, 4.195911, 21.058256], [5.599765, 5.528162, 6.333154], [5.590489, 5.504418, 14.787078], [2.980161, 2.865587, 6.284267], [2.970885, 2.841843, 14.738191], [2.961609, 2.818099, 23.192115], [0.0, 0.0, 0.0], [5.661724, 5.647256, 8.453924], [5.652448, 5.623512, 16.907848], [2.826224, 2.811756, 8.453924], [2.816948, 2.788012, 16.907848], [5.666362, 5.659128, 4.226962], [5.657086, 5.635384, 12.680886], [5.64781, 5.61164, 21.13481], [2.830862, 2.823628, 4.226962], [2.821586, 2.799884, 12.680886], [2.81231, 2.77614, 21.13481], [2.859921, 5.645219, 2.194015], [2.850645, 5.621475, 10.647939], [2.841369, 5.597731, 19.101863], [0.140894, 2.748549, 2.153], [0.131618, 2.724805, 10.606924], [0.122342, 2.701061, 19.060848], [2.801803, 0.002037, 6.259909], [2.792527, 5.649293, 14.713833], [5.520829, 2.898707, 6.300924], [5.511553, 2.874963, 14.754848], [5.502277, 2.851219, 23.208772], [1.10156, 1.4865, 24.862865], [1.168978, 1.4865, 32.837404], [1.236396, 1.4865, 40.811943], [4.142932, 1.065587, 25.612522], [4.21035, 1.065587, 33.587061], [4.277768, 1.065587, 41.5616], [4.151586, 1.130883, 0.370596], [1.510759, 4.474821, 24.87133], [1.578177, 4.474821, 32.845869], [1.645595, 4.474821, 40.820408], [4.552131, 4.053908, 25.620987], [4.619549, 4.053908, 33.595526], [4.686967, 4.053908, 41.570065], [4.560785, 4.119204, 0.379061], [0.505921, 0.05708, 27.104878], [0.573339, 0.05708, 35.079417], [0.640757, 0.05708, 43.053956], [2.34598, 2.89258, 27.366244], [2.413398, 2.89258, 35.340783], [2.480816, 2.89258, 43.315322], [1.341141, 1.639321, 29.599792], [1.408559, 1.639321, 37.574331], [1.475977, 1.639321, 45.54887], [3.97077, 1.218408, 28.850135], [4.038188, 1.218408, 36.824674], [4.105606, 1.218408, 44.799213], [1.75034, 4.322, 29.608256], [1.817758, 4.322, 37.582795], [1.885176, 4.322, 45.557334], [4.379968, 3.901087, 28.858599], [4.447386, 3.901087, 36.833138], [4.514804, 3.901087, 44.807677], [5.147771, 5.483328, 23.378974], [5.215189, 5.483328, 31.353513], [5.282607, 5.483328, 39.328052], [5.350025, 5.483328, 47.302591], [3.375129, 2.647828, 31.092147], [3.442547, 2.647828, 39.066686], [3.509965, 2.647828, 47.041225], [5.662346, 5.605704, 25.241926], [5.729764, 5.605704, 33.216465], [5.797182, 5.605704, 41.191004], [2.826846, 2.770204, 25.241926], [2.894264, 2.770204, 33.216465], [2.961682, 2.770204, 41.191004], [2.8355, 2.8355, -0.0], [5.696055, 5.605704, 29.229196], [5.763473, 5.605704, 37.203735], [5.830891, 5.605704, 45.178274], [2.860555, 2.770204, 29.229196], [2.927973, 2.770204, 37.203735], [2.995391, 2.770204, 45.178274], [2.893483, 5.417265, 27.24807], [2.960901, 5.417265, 35.222609], [3.028319, 5.417265, 43.197148], [5.629418, 2.581765, 27.223052], [5.696836, 2.581765, 35.197591], [5.764254, 2.581765, 43.17213], [2.760209, 0.123143, 23.235782], [2.827627, 0.123143, 31.210321], [2.895045, 0.123143, 39.18486], [2.962463, 0.123143, 47.159399], [5.762692, 2.958643, 31.235339], [0.15911, 2.958643, 39.209878], [0.226528, 2.958643, 47.184417]]}, "structure_after_relaxing_A": {"symbols": ["O", "O", "O", "O", "O", "O", "O", "O", "O", "O", "O", "O", "O", "O", "O", "O", "O", "O", "O", "O", "O", "O", "O", "O", "O", "O", "O", "O", "O", "O", "O", "O", "O", "Zr", "Zr", "Zr", "Zr", "Zr", "Zr", "Zr", "Zr", "Ti", "Ti", "Ti", "Ba", "Ba", "Ba", "Pb", "Pb", "Pb", "Ba", "Ba", "Pb", "Pb", "Pb", "O", "O", "O", "O", "O", "O", "O", "O", "O", "O", "O", "O", "O", "O", "O", "O", "O", "O", "O", "O", "O", "O", "O", "O", "O", "O", "O", "O", "O", "O", "O", "O", "O", "O", "O", "O", "O", "O", "O", "Al", "Al", "Al", "Lu", "Lu", "Lu", "Lu", "Lu", "Lu", "Lu", "Al", "Al", "Al", "La", "La", "La", "La", "La", "La", "La", "La", "La", "La", "La", "La", "La"], "cell": [[5.671, 0.0, 0.0], [0.0, 5.671, 0.0], [0.1936, -0.065296, 49.165543]], "positions": [[1.287211, 1.552676, 48.70042], [1.078696, 1.726315, 8.356768], [1.084051, 1.68036, 16.855331], [3.926879, 1.07962, 8.456403], [3.929162, 1.058758, 16.952813], [1.821858, 4.494652, 48.74854], [1.725568, 4.543891, 8.451444], [1.721644, 4.519344, 16.865627], [4.573752, 3.897196, 8.55108], [4.582735, 3.849478, 16.977924], [0.097124, -0.064357, 2.157983], [0.052683, 0.09535, 10.574693], [5.738652, -0.202516, 19.062753], [2.851835, 2.817215, 2.293658], [2.672287, 2.757925, 10.62358], [2.592249, 2.819061, 19.084474], [1.52007, 1.401329, 4.34381], [1.501517, 1.380113, 12.75744], [1.598744, 1.221357, 21.34053], [4.220596, 1.435264, 4.245166], [4.233118, 1.472196, 12.66943], [4.297648, 1.524144, 20.933329], [1.482488, 4.191762, 4.313813], [1.410054, 4.127572, 12.692341], [1.349383, 4.07119, 21.375886], [4.250664, 4.175648, 4.158788], [4.141655, 4.219655, 12.604332], [3.989489, 4.335917, 21.148048], [5.593155, 5.504473, 6.352058], [5.590489, 5.504418, 14.787078], [3.015798, 2.871184, 6.313835], [2.970885, 2.841843, 14.738191], [3.071865, 2.624987, 23.06621], [-0.072209, 0.015451, 0.053584], [5.661724, 5.647256, 8.453924], [5.651771, 5.627543, 16.926891], [2.826224, 2.811756, 8.453924], [2.80925, 2.798267, 16.917763], [5.654528, 5.700954, 4.268145], [5.657086, 5.635384, 12.680886], [5.641789, 5.633071, 21.207615], [2.751376, 2.832262, 4.244009], [2.821586, 2.799884, 12.680886], [2.878007, 2.789598, 21.175545], [2.8017, 5.660641, 2.254293], [2.850645, 5.621475, 10.647939], [2.821237, 5.639653, 19.115069], [-0.279701, 2.947939, 2.300191], [0.131618, 2.724805, 10.606924], [0.109173, 2.882319, 19.034724], [2.803404, 0.005612, 6.28939], [2.792527, 5.649293, 14.713833], [5.479441, 2.92589, 6.337431], [5.511553, 2.874963, 14.754848], [5.717496, 2.841556, 23.325582], [1.12, 1.473154, 24.984384], [1.168978, 1.4865, 32.837404], [1.236919, 1.484083, 40.790096], [4.133484, 1.025583, 25.535901], [4.21035, 1.065587, 33.587061], [4.27345, 1.066021, 41.535017], [3.83133, 0.96301, 0.108475], [1.596342, 4.527398, 24.861045], [1.578177, 4.474821, 32.845869], [1.641417, 4.469557, 40.80139], [4.588515, 4.050607, 25.510503], [4.619549, 4.053908, 33.595526], [4.677739, 4.055099, 41.544057], [4.690138, 3.823754, 0.221078], [0.479687, 0.002403, 27.098168], [0.573339, 0.05708, 35.079417], [0.635879, 0.052569, 42.993507], [2.362764, 2.908491, 27.337842], [2.413398, 2.89258, 35.340783], [2.467605, 2.88182, 43.277014], [1.335328, 1.644624, 29.566007], [1.408559, 1.639321, 37.574331], [1.462832, 1.621797, 45.481452], [3.965982, 1.213379, 28.819754], [4.038188, 1.218408, 36.824674], [4.1037, 1.229448, 44.761596], [1.756226, 4.322927, 29.599484], [1.817758, 4.322, 37.582795], [1.852523, 4.307106, 45.477933], [4.386909, 3.888227, 28.841275], [4.447386, 3.901087, 36.833138], [4.490511, 3.902383, 44.744544], [5.288705, 5.630478, 23.269025], [5.213868, 5.4812, 31.346633], [5.282607, 5.483328, 39.328052], [5.32099, 5.418819, 47.16667], [3.374764, 2.637734, 31.082672], [3.442547, 2.647828, 39.066686], [3.473666, 2.659427, 47.010644], [5.703532, 5.599256, 25.216302], [5.729764, 5.605704, 33.216465], [5.792257, 5.605634, 41.162175], [2.837931, 2.744576, 25.218718], [2.894264, 2.770204, 33.216465], [2.958092, 2.768716, 41.171849], [2.804838, 2.853498, 0.044541], [5.689343, 5.599476, 29.216417], [5.763473, 5.605704, 37.203735], [5.826774, 5.596619, 45.080965], [2.867673, 2.770687, 29.213074], [2.927973, 2.770204, 37.203735], [2.97325, 2.778798, 45.135607], [2.883703, 5.416605, 27.210842], [2.960901, 5.417265, 35.222609], [3.020007, 5.416876, 43.157241], [5.646159, 2.576575, 27.190313], [5.696836, 2.581765, 35.197591], [5.760688, 2.584947, 43.132733], [2.829882, 0.004486, 23.196941], [2.82473, 0.121954, 31.201958], [2.895045, 0.123143, 39.18486], [2.948531, 0.16947, 47.07974], [5.765346, 2.95612, 31.224863], [0.15911, 2.958643, 39.209878], [0.177089, 2.957663, 47.090871]]}}, "run_times": ["r²SCAN relaxation of a strained layer in the DFT code, 4 runs (20 atoms): 73 to 100 s each on 16 vCPUs (Intel Xeon).", "r²SCAN bands and permittivity of a strained layer in the DFT code, 2 runs (20 atoms): 71 to 102 s each on 16 vCPUs (AMD EPYC).", "r²SCAN, HSE06, dielectric-dependent hybrid and spin–orbit levels of a strained layer in the DFT code, 2 runs (20 atoms): 245 to 264 s each on 16 vCPUs (Intel Xeon).", "r²SCAN relaxation of the superlattice (120 atoms): 245 s on 16 vCPUs (AMD EPYC)."]}